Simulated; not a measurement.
{"material": "amorphous Sb₂₇As₁₇Ge₁₂Se₄₄", "nominal_atomic_percent": {"As": 17.0, "Ge": 12.0, "Sb": 27.0, "Se": 44.0}, "how_its_cells_were_made": "A learned potential (a NEP) cooled 6 melts of about 100 atoms (starting temperature 1200 K) at 0.7 K/ps, under 0.3 GPa, and another, PET-MAD, annealed them. VASP, in r²SCAN+rVV10 without spin, then relaxed each glass's atoms and volume at 0 K. The melts were cooled under a load, which was chosen to bring six trial glasses near their measured densities. So fast a quench leaves more disorder than a real glass has, and the composition may really crystallise or unmix.", "cells": 6, "density": {"method": "The volume that VASP's r²SCAN+rVV10 gave after the learned potential's quench.", "known_error": "It was about 4% under the measured density in 32 chalcogenide glasses and films.", "g_per_cm3": 5.0}, "thermal_conductivity": {"method": "Calculated by the harmonic theory of Allen and Feldman, in r²SCAN+rVV10 without spin, by our plane-wave PAW DFT code. That relaxed each cell's atoms again at its volume, to 0.003 eV/Å, and found its force constants by perturbation theory, at 300 eV and Γ. They were interpolated to 4×4×4 wavevectors, with the long-ranged forces of the Born charges. Those forces are left out in cells 4 and 6, where the filled and empty levels at that k-point, which may be a defect's, lie within 0.5 eV, and the levels there are smeared by 0.05 eV. A mode's diffusivity sums its couplings to the others by the heat flux, and we gave that sum's delta function a Gaussian's standard deviation of 0.37 to 0.39 meV, which is four spacings of the lower half of the modes. The modes have Bose–Einstein statistics, and the structure is frozen at every temperature. Anharmonicity, the long free paths of sound waves, any electrons' heat and a film's interfaces are left out.", "known_error": "It usually reads low, and it failed its check on changes. For about 35 chalcogenide glasses and films at room temperature, it gave a median of about 0.75 of the measured value, and 0.6 to 1.15 for eight in ten. Most bulk selenides read about 0.7, as did Ge₂Sb₂Te₅, the best-measured film, while one laboratory's films and two Te-rich glasses mostly read high. It followed the changes among bulk Ge–Ga–Se glasses, but among like tellurides it did worse than assuming none. Other temperatures are unchecked, and many such glasses soften or crystallise below 600 K.", "numerical_tests": "In tests on about ten chalcogenide cells, another k-point moved the value at 300 K by up to 4%, and the recommended 500 eV by about 1% at most. Leaving out the Born charges' forces lowered it by 2 to 6%. VASP's force constants, with our own sum, gave 7% more in one cell. Twice the atoms moved GeSe₂'s by −1 ± 3%.", "at_300_k_w_per_m_k": 0.149, "its_standard_error_over_the_cells": 0.002, "by_cell_at_300_k_w_per_m_k": {"1": 0.142, "2": 0.144, "3": 0.157, "4": 0.154, "5": 0.146, "6": 0.151}, "thermal_diffusivity_at_300_k_mm2_per_s": 0.111, "by_temperature_w_per_m_k": {"100 K": 0.136, "150 K": 0.143, "200 K": 0.147, "250 K": 0.148, "300 K": 0.149, "400 K": 0.15, "500 K": 0.15, "600 K": 0.151}}, "minimum_thermal_conductivity": {"method": "Cahill and Pohl's formula, for comparison, with the speeds of sound from Voigt's averages of VASP's r²SCAN+rVV10 elastic constants. For those a learned potential proposed how the ions follow a strain.", "known_error": "It reads high. For about 35 chalcogenides, the value at 300 K was a median 1.3 times the measured one, and 1.1 to 2.1 for eight in ten. Such cells' Young's moduli average about 14% under the measured ones, so the speeds are probably a little low.", "longitudinal_and_transverse_speeds_km_per_s": [2.37, 1.28], "at_300_k_w_per_m_k": 0.28, "at_high_temperature_w_per_m_k": 0.29}, "thermodynamics": {"method": "Our harmonic sums over the same r²SCAN+rVV10 modes of our DFT code, at constant volume.", "known_error": "They weren't checked against measurements. They leave out anharmonicity, expansion, the glass transition and the configurational entropy.", "heat_capacity_j_per_g_k": {"100 K": 0.203, "150 K": 0.238, "200 K": 0.255, "250 K": 0.263, "300 K": 0.268, "400 K": 0.273, "500 K": 0.276, "600 K": 0.277}, "vibrational_entropy_at_300_k_j_per_k_and_mole_of_atoms": 42.4, "zero_point_energy_mev_per_atom": 24.6}, "vibrations": {"method": "Our sums over the same harmonic r²SCAN+rVV10 modes and Allen–Feldman diffusivities of our DFT code, with the cells pooled. A participation ratio is 1 where all atoms share a mode's energy equally.", "known_error": "They weren't checked against measurements. In four cells of various glasses, VASP's wavenumbers agreed within about 5 cm⁻¹ (root mean square). So small a cell describes the lowest band poorly, and overstates a localised mode's participation ratio.", "columns": ["per cent of the modes", "their mean diffusivity in mm²/s", "per cent of the conductivity at 300 K", "their mean participation ratio at Γ", "per cent of the infrared intensity at Γ, by the Born charges of cells 1, 2, 3 and 5"], "by_wavenumber_per_cm": {"0 to 20": [2.3, 0.473, 10.3, 0.36, 0.5], "20 to 40": [8.3, 0.299, 23.2, 0.46, 2.1], "40 to 60": [11.3, 0.207, 21.8, 0.47, 3.4], "60 to 80": [11.8, 0.152, 16.7, 0.46, 5.7], "80 to 100": [10.9, 0.114, 11.5, 0.42, 6.3], "100 to 120": [7.6, 0.077, 5.4, 0.33, 7.1], "120 to 140": [4.6, 0.038, 1.6, 0.2, 4.2], "140 to 160": [3.9, 0.028, 1.0, 0.11, 7.5], "160 to 180": [6.1, 0.037, 2.0, 0.15, 14.2], "180 to 200": [9.1, 0.039, 3.1, 0.19, 13.7], "200 to 220": [8.3, 0.03, 2.2, 0.16, 10.2], "220 to 240": [5.3, 0.013, 0.6, 0.08, 6.6], "240 to 260": [4.6, 0.011, 0.4, 0.08, 5.8], "260 to 280": [3.7, 0.009, 0.3, 0.06, 8.1], "280 to 300": [2.1, 0.006, 0.1, 0.05, 4.0], "300 to 320": [0.4, 0.001, 0.0, 0.03, 0.6]}}, "dielectric_response": {"method": "Perturbation theory in r²SCAN+rVV10 by our DFT code, on one shifted k-point, with the ions' part from the harmonic modes at Γ. One soft mode can dominate that part in a cell, so these are medians over cells 1, 2, 3 and 5.", "known_error": "These weren't checked against measurements, and defect levels in a quenched cell's gap can inflate them. In 99 chalcogenide cells the electronic constant was a median 6% above that of a method in VASP, and the static one 9%. In cells 1, 2, 3 and 5, the program warned that the k-points may be too few for this response.", "electronic_dielectric_constant": 11.3, "static_dielectric_constant": 21.2, "mean_born_charges_e": {"As": -0.19, "Ge": 2.22, "Sb": 2.22, "Se": -1.87}}, "run_times": ["r²SCAN+rVV10 relaxation, perturbation theory with a field and Allen–Feldman sums in our DFT code, 4 runs (100 atoms): 1,082 to 1,385 s each on 16 vCPUs (AMD EPYC).", "r²SCAN+rVV10 relaxation, perturbation theory and Allen–Feldman sums in our DFT code, 2 runs (100 atoms): 908 to 979 s each on 16 vCPUs (AMD EPYC)."]}